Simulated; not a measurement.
{"formula": "LiAgSn2Br6", "space_group": "R3", "property": "effective masses", "method": {"name": "r²SCAN+rVV10 without spin–orbit coupling or phonons, as the bare bands' conductivity masses, averaged over each edge's carriers at 300 K", "program": "The DFT code and BoltzTraP2 26.3.1", "known_error": "In our tests against HSE06 with spin–orbit coupling, r²SCAN's mean masses were 8% off for the electrons of 12 semiconductors and 13% off for the holes of nine, which were mostly too light."}, "notes": ["A carrier's mass is the harmonic mean over directions.", "The distance to the next band is the least at one k-point, among the states within 0.1 eV of the edge.", "Spin–orbit coupling on its heavy atoms can change the masses markedly.", "Coordinates of k are in the reciprocal axes of the conventional cell.", "The remaining notes are on the crystal's structure and ground state.", "r²SCAN+rVV10 puts Cu's and Ag's filled d levels too high, so such a compound's gap is typically 1 to 2 eV too narrow, and can close.", "With spin–orbit coupling a gap in r²SCAN+rVV10 is usually too narrow, so it needn't be nearer the real one than the gap without."], "values": {"electron_mass_mₑ": 1.1, "electron_masses_by_direction_mₑ": {"in the ab plane": 1.2, "along c": 1.1}, "electron_density_of_states_mass_mₑ": 4.7, "effective_density_of_conduction_states_at_300_K_per_cm3": 2.6e+20, "conduction_bottom_at": "near k = (0.02, 0.31, 0.48)", "distance_to_the_next_conduction_band_eV": 0.08, "hole_mass_mₑ": 2.1, "hole_density_of_states_mass_mₑ": 2.6, "effective_density_of_valence_states_at_300_K_per_cm3": 1e+20, "valence_top_at": "Γ", "distance_to_the_next_valence_band_eV": 0.19}, "structure": {"cell": {"a": 7.365, "c": 19.167}, "sites": [["Li", "3a", 0, 0, 0], ["Ag", "3a", 0, 0, 0.4961], ["Sn", "3a", 0, 0, 0.1916], ["Sn", "3a", 0, 0, 0.6875], ["Br", "9b", 0.0049, 0.3931, 0.2634], ["Br", "9b", 0.0252, 0.6295, 0.7619]], "relaxed_in": "r²SCAN+rVV10", "starting_structure": "a calculated one from the Alexandria database"}, "ground_state": {"method": "r²SCAN+rVV10", "program": "dft", "energy_above_hull_meV_per_atom": 36, "magnetic_order": "none"}, "run_times": {"this_property": ["r²SCAN+rVV10 single point with band energies, 2 runs (10 atoms, 3×3×3 k-mesh): 10 s (bands at 1 k-point) and 23 s (bands at 40 k-points) on 4 vCPUs (Intel Xeon).", "r²SCAN+rVV10 single point with band energies, 4 runs (10 atoms, 3×3×3 k-mesh): from 19 s (bands at 281 k-points) to 48 s (bands at 320 k-points) on 16 vCPUs (Intel Xeon), summing to 2.0 min.", "BoltzTraP2, band interpolation and Boltzmann transport (10 atoms, 6 bands, 547 irreducible k-points): 5 s on 4 vCPUs (AMD EPYC).", "Together these used 34 vCPU-minutes."]}}